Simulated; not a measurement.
{"formula": "Ti3V3Pd2", "space_group": "R32", "property": "orbital make-up of the electronic states", "method": {"name": "r²SCAN, with Löwdin's projections of the states", "program": "our DFT code", "known_error": "In our tests on 61 crystals, our DFT code and VASP agreed within 0.05 eV on a centre and 1 point on a share nine times in ten, but another choice of orbitals often changes a share by 10 to 60% of itself, and typically moves a centre by 0.1 eV, or by 0.3 for an early metal's d and 0.7 for a metal's p."}, "notes": ["Our DFT code projects the states on free atoms' orbitals, made orthogonal by Löwdin's method, and our own script averages over energy, so counts and shares are approximate.", "A shell's centre is the mean energy of the middle 80% of its filled states, over all its element's atoms, and its marks are the means around their 10% and 90% points. Its count includes its share of the bonds, so a formally empty shell has one too.", "Energies are from the Fermi level, and states are counted down to −12 eV, or −17 for Ti 3d and V 3d. A shell may have gaps between its marks, so its centre is a mean and needn't be a level. Weight in a distant band can pull a mark far out, and the centre too.", "Densities of states are of both spins, and are converged to about 5%, except beside narrow peaks and in dips. Those at the Fermi level are averaged over about 0.1 eV, so beside a steep edge they take in its tail.", "The rest of the states lies in shells that aren't named, such as most elements' outer s, or in no orbital, as between the atoms. Most metals' empty p shells aren't projected on, so their neighbours' counts and shares take in part of that weight."], "caution": "The crystal's structure or ground state is in some doubt; see the notes after the results.", "values": {"filled_shells": {"Ti 3d": {"electrons_per_atom": 2.9, "centre_eV": -1.58, "lower_mark_eV": -4.2, "upper_mark_eV": -0.3}, "V 3d": {"electrons_per_atom": 3.9, "centre_eV": -1.41, "lower_mark_eV": -3.8, "upper_mark_eV": -0.3}, "Pd 4d": {"electrons_per_atom": 9.1, "centre_eV": -4.09, "lower_mark_eV": -4.7, "upper_mark_eV": -2.7}}, "states_at_the_fermi_level_per_eV_per_atom": 0.92, "mean_states_per_eV_per_atom_in_ranges_from_the_fermi_level": {"−1.5 to 0 eV": 1.34, "−0.3 to 0 eV": 0.99, "0 to 0.3 eV": 0.74, "0 to 1.5 eV": 1.06}, "shares_at_the_fermi_level_percent": {"V 3d": 46, "Ti 3d": 36, "Pd 4d": 6, "the rest": 12}, "states_at_the_fermi_level_per_eV_per_atom_of_its_element": {"Ti 3d": 0.88, "V 3d": 1.13, "Pd 4d": 0.23}}, "structure": {"cell": {"a": 6.989, "c": 8.537}, "sites": [["Ti", "9d", 0.7446, 0, 0], ["V", "9e", 0.2439, 0, 0.5], ["Pd", "6c", 0, 0, 0.2458]], "relaxed_in": "r²SCAN", "starting_structure": "a calculated one from the Open Quantum Materials Database"}, "ground_state": {"method": "r²SCAN", "program": "our DFT code", "energy_above_hull_meV_per_atom": 51, "magnetic_order": "antiferromagnetic"}, "notes_on_the_results": {"notes": ["Within 1.5 eV of the Fermi level the density of states, per eV and atom and averaged over about 0.1 eV, is highest (1.77) at −0.95 eV. It stays above half of that from −1.68 to +0.03 eV, which reaches beyond those 1.5 eV. Within 1.5 eV of the Fermi level it is lowest (0.61) at +0.30 eV.", "The remaining notes are on the crystal's structure and ground state.", "Only some starts reach its moments, and DFT often gives such a metal moments that the real one lacks, so this one's may not be real."]}, "run_times": {"this_property": ["Our DFT code, r²SCAN single point with density of states (16 atoms, 6×6×6 k-mesh, 12×12×12 k-mesh for the density of states, spin-polarised): 1.9 min on 16 vCPUs (AMD EPYC)."]}}